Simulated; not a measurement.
{"formula": "C8H2CdCl2O4", "space_group": "P2_1/c", "property": "electric field gradients and quadrupole couplings", "method": {"name": "r²SCAN+rVV10", "program": "dft", "known_error": "In our tests on 74 crystals, 83 quadrupole couplings of various elements lay typically 10% from the measured ones, and within 25% four times in five, though small ones can be far off."}, "notes": ["The gradients are for atoms at rest. Vzz is the tensor's principal value of largest size. A coupling is the size of eQVzz/h, for the isotope's tabulated quadrupole moment Q (Stone, IAEA, INDC(NDS)-0833, 2021). A site's number counts its element's sites in the structure's order.", "Our tests had no ²H. Where water or a CH₃, NH₃ or NH₄ group turns, a measured coupling is an average, and can be far smaller.", "The remaining notes are on the crystal's structure and ground state.", "The gap in r²SCAN+rVV10 is typically 20 to 30% too narrow, by our tests."], "caution": "Some of these results are doubtful; see the notes after them.", "structure": {"cell": {"a": 16.416, "b": 6.953, "c": 7.534, "beta": 93.73}, "sites": [["Cd", "4e", 0.0592, 0.1176, 0.2043], ["H", "4e", 0.2204, 0.0383, 0.9387], ["H", "4e", 0.3127, 0.1023, 0.6397], ["C", "4e", 0.1025, 0.6994, 0.391], ["C", "4e", 0.1557, 0.1026, 0.5736], ["C", "4e", 0.185, 0.7441, 0.9697], ["C", "4e", 0.211, 0.5612, 0.0324], ["C", "4e", 0.2405, 0.6036, 0.4804], ["C", "4e", 0.293, 0.5365, 0.0885], ["C", "4e", 0.3214, 0.6301, 0.5395], ["C", "4e", 0.3488, 0.6861, 0.0878], ["O", "4e", 0.0625, 0.698, 0.7771], ["O", "4e", 0.0748, 0.5362, 0.4294], ["O", "4e", 0.0828, 0.1123, 0.5055], ["O", "4e", 0.1823, 0.2246, 0.6866], ["Cl", "4e", 0.3861, 0.0641, 0.0514], ["Cl", "4e", 0.449, 0.6454, 0.1564]], "relaxed_in": "r²SCAN+rVV10", "starting_structure": "a measured one from the Crystallography Open Database"}, "values": {"sites": {"Cd": {"Vzz_1e21_V_per_m2": 3.68, "asymmetry": 0.69}, "H1": {"Vzz_1e21_V_per_m2": 2.78, "asymmetry": 0.08, "isotope": "2H", "quadrupole_coupling_size_MHz": 0.192, "highest_NQR_line_MHz": 0.148}, "H2": {"Vzz_1e21_V_per_m2": 2.82, "asymmetry": 0.06, "isotope": "2H", "quadrupole_coupling_size_MHz": 0.195, "highest_NQR_line_MHz": 0.149}, "C1": {"Vzz_1e21_V_per_m2": 3.74, "asymmetry": 0.35}, "C2": {"Vzz_1e21_V_per_m2": 3.64, "asymmetry": 0.28}, "C3": {"Vzz_1e21_V_per_m2": 1.96, "asymmetry": 0.57}, "C4": {"Vzz_1e21_V_per_m2": 1.92, "asymmetry": 0.54}, "C5": {"Vzz_1e21_V_per_m2": 2.97, "asymmetry": 0.35}, "C6": {"Vzz_1e21_V_per_m2": 3.02, "asymmetry": 0.31}, "C7": {"Vzz_1e21_V_per_m2": -3.11, "asymmetry": 0.62}, "C8": {"Vzz_1e21_V_per_m2": -3.0, "asymmetry": 0.59}, "O1": {"Vzz_1e21_V_per_m2": 10.2, "asymmetry": 0.92, "isotope": "17O", "quadrupole_coupling_size_MHz": 6.29, "highest_NQR_line_MHz": 1.69}, "O2": {"Vzz_1e21_V_per_m2": -11.1, "asymmetry": 0.81, "isotope": "17O", "quadrupole_coupling_size_MHz": 6.85, "highest_NQR_line_MHz": 1.87}, "O3": {"Vzz_1e21_V_per_m2": -11.8, "asymmetry": 0.74, "isotope": "17O", "quadrupole_coupling_size_MHz": 7.29, "highest_NQR_line_MHz": 2.01}, "O4": {"Vzz_1e21_V_per_m2": -11.2, "asymmetry": 0.65, "isotope": "17O", "quadrupole_coupling_size_MHz": 6.91, "highest_NQR_line_MHz": 1.94}, "Cl1": {"Vzz_1e21_V_per_m2": 36.2, "asymmetry": 0.19, "Vzz_axis": "towards a neighbouring C", "isotope": "35Cl", "quadrupole_coupling_size_MHz": 71.6, "highest_NQR_line_MHz": 36.0}, "Cl2": {"Vzz_1e21_V_per_m2": 36.6, "asymmetry": 0.18, "Vzz_axis": "towards a neighbouring C", "isotope": "35Cl", "quadrupole_coupling_size_MHz": 72.2, "highest_NQR_line_MHz": 36.3}}}, "ground_state": {"method": "r²SCAN+rVV10", "program": "dft", "energy_above_hull_meV_per_atom": 270, "magnetic_order": "none"}, "notes_on_the_results": {"notes": ["By Löwdin's projections, Cl1's p orbital along the axis of Vzz holds 1.25 electrons, and the two across it 1.92 each on average; Cl2's p orbital along the axis of Vzz holds 1.25 electrons, and the two across it 1.93 each on average. These counts move charge from anions to cations, so they compare only between sites with like neighbours, and to about 0.03 electron. In our tests such counts followed large changes of a gradient, but not always those of about 10%.", "Where the asymmetry is near 1, Vzz's sign and axis say little.", "The remaining notes are on the crystal's structure and ground state.", "Its volume ends 7% smaller than in the measured structure from which it began. The calculation leaves out thermal and zero-point expansion."]}, "run_times": {"this_property": ["r²SCAN+rVV10 single point with electric field gradients (68 atoms, 50 k-points): 31 s on 16 vCPUs (AMD EPYC).", "r²SCAN+rVV10 single point (68 atoms, 50 k-points): 1.8 min on 16 vCPUs (Intel Xeon).", "Together these used 37 vCPU-minutes."]}}